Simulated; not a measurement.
{"material": "amorphous SiO₂/largely crystalline HfO₂ with an oxide layer of 75% Th and 25% Al", "family": "dipole layers between amorphous silica and largely crystalline hafnia", "design": {"dopant": "Th", "codopant": "Al", "share": 25}, "added_cations_1e14_per_cm2": {"Al": 1.81, "Th": 5.44}, "method": "Learned potentials made this structure. NEP89 quenched the two films, and PET-MAD relaxed them, and then, with every mass set to 25 u, melted the middle of the stack at 5000 K, held it at 3200 K for 4.5 ps, cooled it to 1400 K in 9 ps and then to 100 K, and relaxed it. r²SCAN at 500 eV (PAW, Γ point, dipole correction) then relaxed it for up to 12 steps, towards 0.12 eV/Å. Atoms tagged 0 stayed where the potentials put them, and those tagged 2 moved as one body. The undoped stacks' and crystalline oxides' values were calculated beforehand in the DFT code, with the same PAW files. A threshold shift is the vacuum step of a blank, which is the same stack with a layer of HfO₂, less this stack's.", "check_against_measurements": "This method missed its check: for six elements, differences between mean shifts were 0.32 V off, where 0.25 was allowed and predicting no change gives 0.44. That supports a large change's direction, and not its size. The other quantities are unchecked. Measured with Al alone, in other stacks: +40 mV for each 10¹⁴/cm² (Suarez-Segovia et al., IEEE Electron Device Letters), and +0.12 V for 0.56 nm of its oxide (Zheng et al., IEEE Transactions on Electron Devices, 2022). No measured shift was compared for Th.", "limits": "There is no silicon channel, gate metal or fixed charge, and the layer was put at the interface by hand. The potentials have no explicit long-range electrostatics. PET-MAD's energies favour large dipoles more than r²SCAN's do, so it probably exaggerates differences between layers. The slab's free faces can set its gap. The melt's height is fixed by an assumed volume for each oxide, which the added thickness mostly repeats.", "note": "This is one small glass. Its step scatters from glass to glass by 0.6 to 1.2 V, depending on the layer, so only the mean of many is a prediction. A state's shares are as the DFT code divides it among the atoms, and another division would give other shares.", "zero_of_the_shifts": "The blank only adds HfO₂ to HfO₂, which should shift nothing, yet its vacuum step lies 0.26 ± 0.05 V from that of the stack with no layer, for an unknown cause. So the zero of these shifts is unsure by about that much, and those from the blank were mostly more negative than the measured ones. This layer's mean shift is negative from the blank and positive from the stack with no layer, so the calculation doesn't show which way it moves a threshold.", "threshold_shift_of_all_cells_V": {"mean": -0.252, "standard_error": 0.064, "cells": 127, "mean_from_the_stack_with_no_layer": 0.019}, "r2SCAN": {"vacuum_step_hafnia_less_silica_eV": -0.234, "slab_gap_eV": 3.749, "highest_filled_state_shares": {"O": 0.96, "Si": 0.0, "Hf": 0.04, "Al": 0.0, "Th": 0.0}, "lowest_empty_state_shares": {"O": 0.49, "Si": 0.03, "Hf": 0.13, "Al": 0.02, "Th": 0.33}, "threshold_shift_V": -1.59, "largest_force_left_eV_per_angstrom": 0.177, "dopants": {"Al": {"effective_coordination_number": 3.82, "oxygen_bond_angstrom": 1.783, "share_of_its_oxygens_on_Si": 0.5, "share_of_its_oxygens_on_Hf": 0.25}, "Th": {"effective_coordination_number": 6.01, "oxygen_bond_angstrom": 2.383, "share_of_its_oxygens_on_Si": 0.32, "share_of_its_oxygens_on_Hf": 0.52}}, "Si_O_Si_bridges": 43, "oxygens_on_one_Si": 10, "O_O_bonds": 0}, "structure_from_the_learned_potentials": {"cell_angstrom": [10.5, 10.5, 29.0], "elements": "O Si O O O O O O Si Si O O O Si O O O Si O O Si O O O Si Si O Si Si Si Si O O O O O O Si Si O Si O Si O O O O O Si Si O O O Si O O O Si O O Si O Si O O Si Si O O O O O Hf O O O Hf O O O O O O O O O Hf O Hf O O O O O O O Hf O O O O O Hf O Hf O O O Hf O Hf Hf Hf O O O Hf O Hf Hf O O O Hf Hf O Hf O Hf O O Hf O O O Hf O Hf Hf Hf O Hf O O O O Al O O Th Th O O Th Al O O O O O Th Th O Th O O O", "tags": "11000011000111110101000110110001100010001001010111000100100101010110100021211122221122221212212211122111121222221212111121122122212211111212211111111111111111111111111", "positions_angstrom": [[0.531, 4.069, 11.762], [0.792, 1.119, 9.17], [7.84, 9.416, 5.547], [8.157, 5.403, 7.336], [1.144, 0.239, 5.794], [3.814, 4.537, 5.534], [6.763, 9.096, 10.333], [6.577, 0.971, 9.658], [5.002, 1.686, 6.069], [2.759, 5.348, 6.497], [5.724, 2.92, 5.324], [10.322, 9.746, 14.47], [4.354, 9.98, 9.739], [8.733, 9.806, 14.173], [9.314, 5.835, 12.137], [7.387, 7.414, 12.082], [7.448, 3.324, 8.845], [10.274, 5.246, 10.973], [1.737, 1.59, 7.916], [5.587, 9.106, 12.808], [8.158, 5.497, 5.709], [0.932, 2.723, 5.596], [3.029, 6.828, 5.916], [9.338, 4.881, 9.714], [0.897, 7.882, 10.91], [9.995, 9.21, 8.599], [10.146, 8.601, 10.095], [0.059, 2.519, 11.858], [6.322, 9.556, 6.113], [4.019, 7.942, 6.531], [8.679, 4.283, 8.387], [5.093, 5.708, 9.945], [0.863, 6.319, 10.5], [1.177, 5.092, 6.396], [6.14, 9.698, 7.731], [0.122, 8.522, 5.551], [3.246, 10.295, 12.217], [4.744, 5.787, 8.393], [5.435, 4.437, 5.778], [9.903, 0.354, 8.649], [7.72, 5.882, 12.402], [5.652, 0.36, 5.453], [0.051, 3.935, 6.174], [6.867, 4.827, 11.519], [9.838, 3.474, 7.568], [5.233, 3.135, 10.06], [8.956, 8.503, 7.587], [1.825, 0.256, 10.043], [3.014, 9.886, 10.666], [6.165, 2.374, 8.978], [4.578, 7.365, 7.968], [5.369, 8.294, 5.699], [9.338, 4.465, 5.22], [6.898, 8.908, 11.927], [8.583, 6.984, 5.309], [2.973, 9.179, 6.44], [0.231, 2.131, 10.284], [1.333, 9.26, 6.398], [5.412, 1.902, 7.615], [4.367, 4.236, 12.217], [9.041, 8.372, 5.965], [7.964, 10.082, 12.632], [1.845, 1.586, 6.296], [8.428, 0.849, 14.654], [5.596, 4.886, 7.34], [5.37, 4.474, 10.984], [5.915, 10.028, 9.308], [3.397, 1.702, 5.887], [2.412, 8.37, 10.598], [3.217, 5.222, 8.08], [0.969, 8.95, 7.954], [6.674, 5.241, 5.079], [6.272, 7.653, 23.494], [3.78, 2.438, 20.275], [10.228, 5.915, 23.868], [0.545, 5.931, 18.754], [7.922, 9.514, 18.608], [9.252, 2.174, 20.169], [2.17, 9.411, 23.915], [4.975, 9.402, 23.864], [2.489, 4.155, 22.091], [10.269, 4.166, 21.904], [0.906, 9.089, 19.132], [2.036, 8.501, 16.04], [2.171, 5.905, 23.909], [7.745, 0.656, 22.103], [6.271, 0.654, 23.491], [7.417, 9.407, 23.921], [10.493, 4.665, 17.312], [10.276, 0.658, 21.907], [1.125, 5.738, 16.017], [10.221, 2.418, 23.858], [2.494, 0.656, 22.1], [3.726, 5.9, 20.335], [5.026, 7.648, 21.906], [7.747, 7.66, 22.11], [2.383, 9.491, 17.792], [5.091, 7.804, 15.489], [4.352, 10.055, 17.865], [5.018, 4.152, 21.898], [2.165, 2.41, 23.91], [6.604, 0.62, 19.076], [4.605, 0.702, 19.677], [9.144, 9.467, 20.272], [2.607, 2.369, 17.53], [10.277, 7.672, 21.915], [4.68, 0.664, 15.049], [7.741, 4.162, 22.098], [3.609, 5.905, 22.381], [7.412, 2.407, 23.909], [8.859, 5.91, 22.394], [1.021, 4.159, 23.488], [5.699, 0.662, 16.74], [5.024, 0.649, 21.903], [2.473, 2.845, 15.5], [4.974, 5.898, 23.86], [4.661, 7.56, 19.694], [3.24, 4.301, 17.983], [10.294, 7.44, 19.737], [7.545, 6.234, 18.618], [4.97, 2.406, 23.857], [3.367, 7.592, 18.131], [4.914, 4.401, 15.358], [1.027, 7.66, 23.498], [1.022, 0.659, 23.492], [6.581, 8.083, 19.283], [3.61, 9.406, 22.386], [7.417, 5.904, 23.919], [8.854, 2.411, 22.384], [8.729, 6.168, 20.242], [10.227, 9.418, 23.879], [3.605, 2.406, 22.38], [6.442, 3.439, 19.539], [1.842, 0.578, 16.507], [3.845, 9.396, 20.255], [7.871, 2.442, 18.743], [5.562, 5.838, 18.64], [6.267, 4.155, 23.486], [0.043, 0.558, 19.751], [8.863, 9.411, 22.398], [2.495, 7.658, 22.103], [4.592, 4.209, 19.604], [4.58, 1.976, 17.895], [8.482, 4.394, 17.919], [8.111, 8.425, 14.684], [0.928, 1.889, 13.089], [7.762, 1.543, 13.135], [0.634, 2.875, 17.643], [9.604, 3.664, 15.543], [0.318, 1.662, 15.232], [3.477, 6.166, 16.358], [2.759, 7.006, 14.173], [7.307, 6.406, 16.559], [4.164, 2.88, 13.932], [6.828, 7.934, 15.811], [0.63, 8.047, 12.493], [7.088, 2.167, 16.819], [6.452, 2.532, 13.713], [6.933, 9.492, 16.775], [8.994, 2.325, 12.253], [3.817, 9.116, 14.043], [0.608, 7.443, 14.567], [7.514, 5.564, 13.949], [7.32, 4.168, 15.566], [8.962, 7.779, 18.173], [2.012, 0.9, 19.013], [9.248, 0.561, 18.164]]}, "structure_after_r2SCAN": {"cell_angstrom": [10.5, 10.5, 29.0], "elements": "O Si O O O O O O Si Si O O O Si O O O Si O O Si O O O Si Si O Si Si Si Si O O O O O O Si Si O Si O Si O O O O O Si Si O O O Si O O O Si O O Si O Si O O Si Si O O O O O Hf O O O Hf O O O O O O O O O Hf O Hf O O O O O O O Hf O O O O O Hf O Hf O O O Hf O Hf Hf Hf O O O Hf O Hf Hf O O O Hf Hf O Hf O Hf O O Hf O O O Hf O Hf Hf Hf O Hf O O O O Al O O Th Th O O Th Al O O O O O Th Th O Th O O O", "tags": "11000011000111110101000110110001100010001001010111000100100101010110100021211122221122221212212211122111121222221212111121122122212211111212211111111111111111111111111", "positions_angstrom": [[0.279, 4.022, 11.824], [0.734, 1.179, 9.134], [7.84, 9.416, 5.547], [8.157, 5.403, 7.336], [1.144, 0.239, 5.794], [3.814, 4.537, 5.534], [6.39, 8.962, 10.205], [6.606, 0.942, 9.653], [5.002, 1.686, 6.069], [2.759, 5.348, 6.497], [5.724, 2.92, 5.324], [9.774, 9.401, 14.213], [4.2, 10.255, 9.515], [8.196, 9.534, 14.016], [9.204, 5.866, 12.183], [7.245, 7.238, 11.75], [7.448, 3.324, 8.845], [10.193, 5.277, 11.015], [1.737, 1.59, 7.916], [5.116, 8.522, 12.543], [8.158, 5.497, 5.709], [0.932, 2.723, 5.596], [3.029, 6.828, 5.916], [9.322, 4.974, 9.693], [0.976, 7.97, 10.923], [9.995, 9.21, 8.599], [10.184, 8.594, 10.094], [-0.076, 2.428, 11.742], [6.322, 9.556, 6.113], [4.019, 7.942, 6.531], [8.679, 4.283, 8.387], [5.046, 5.65, 9.949], [0.846, 6.356, 10.712], [1.177, 5.092, 6.396], [6.14, 9.698, 7.731], [0.122, 8.522, 5.551], [3.326, 10.571, 12.083], [4.744, 5.787, 8.393], [5.435, 4.437, 5.778], [9.903, 0.354, 8.649], [7.548, 5.771, 12.305], [5.652, 0.36, 5.453], [0.051, 3.935, 6.174], [6.801, 4.619, 11.436], [9.838, 3.474, 7.568], [5.157, 3.067, 9.97], [8.956, 8.503, 7.587], [1.671, 0.32, 10.097], [2.991, 10.057, 10.588], [6.177, 2.352, 8.97], [4.578, 7.365, 7.968], [5.369, 8.294, 5.699], [9.338, 4.465, 5.22], [6.481, 8.621, 11.762], [8.583, 6.984, 5.309], [2.973, 9.179, 6.44], [0.115, 2.279, 10.127], [1.333, 9.26, 6.398], [5.412, 1.902, 7.615], [4.159, 4.064, 12.091], [9.041, 8.372, 5.965], [7.452, 9.855, 12.463], [1.845, 1.586, 6.296], [7.955, 0.588, 14.469], [5.596, 4.886, 7.34], [5.245, 4.358, 10.959], [5.791, 10.084, 9.246], [3.397, 1.702, 5.887], [2.492, 8.476, 10.557], [3.217, 5.222, 8.08], [0.969, 8.95, 7.954], [6.674, 5.241, 5.079], [5.567, 7.242, 23.128], [3.09, 2.033, 19.908], [9.523, 5.503, 23.502], [-0.12, 5.513, 18.489], [7.229, 9.102, 18.28], [8.58, 1.772, 19.806], [1.465, 9.0, 23.549], [4.27, 8.991, 23.498], [1.784, 3.744, 21.725], [9.564, 3.755, 21.538], [0.2, 8.666, 18.685], [1.509, 8.266, 15.552], [1.466, 5.494, 23.543], [7.039, 0.245, 21.738], [5.565, 0.243, 23.125], [6.711, 8.996, 23.555], [9.849, 4.31, 17.011], [9.57, 0.246, 21.542], [0.499, 5.452, 15.79], [9.515, 2.007, 23.492], [1.789, 0.244, 21.734], [3.036, 5.497, 19.974], [4.32, 7.236, 21.54], [7.042, 7.249, 21.744], [1.73, 9.109, 17.407], [4.48, 7.425, 15.134], [3.678, 9.682, 17.512], [4.313, 3.741, 21.532], [1.459, 1.999, 23.544], [5.927, 0.231, 18.73], [3.928, 0.289, 19.337], [8.469, 9.056, 19.916], [1.987, 1.982, 17.233], [9.572, 7.26, 21.549], [4.097, 0.272, 14.708], [7.036, 3.75, 21.732], [2.904, 5.494, 22.015], [6.706, 1.996, 23.544], [8.154, 5.499, 22.028], [0.316, 3.748, 23.122], [5.064, 0.294, 16.425], [4.319, 0.238, 21.537], [1.986, 2.513, 15.208], [4.268, 5.487, 23.494], [3.939, 7.154, 19.306], [2.589, 3.903, 17.67], [9.6, 7.042, 19.386], [6.834, 5.825, 18.284], [4.264, 1.994, 23.491], [2.693, 7.198, 17.714], [4.41, 3.918, 15.029], [0.322, 7.249, 23.132], [0.316, 0.248, 23.126], [5.876, 7.67, 18.938], [2.905, 8.995, 22.02], [6.711, 5.492, 23.553], [8.149, 2.0, 22.018], [8.032, 5.764, 19.891], [9.521, 9.007, 23.513], [2.9, 1.995, 22.014], [5.811, 3.097, 19.188], [1.202, 0.253, 16.157], [3.14, 8.983, 19.885], [7.208, 2.059, 18.384], [4.828, 5.432, 18.247], [5.562, 3.744, 23.12], [-0.646, 0.14, 19.382], [8.158, 9.0, 22.032], [1.79, 7.247, 21.737], [3.94, 3.805, 19.296], [3.944, 1.585, 17.583], [7.833, 4.011, 17.55], [7.515, 8.162, 14.451], [0.939, 1.762, 12.812], [7.446, 1.283, 12.876], [0.008, 2.51, 17.244], [9.042, 3.367, 15.182], [-0.179, 1.435, 14.886], [2.974, 5.616, 16.02], [2.221, 6.44, 13.954], [6.571, 6.023, 16.26], [3.598, 2.333, 13.506], [6.204, 7.558, 15.486], [0.902, 8.305, 12.496], [6.425, 1.812, 16.467], [6.063, 2.219, 13.322], [6.257, 9.108, 16.453], [8.926, 1.984, 12.244], [3.245, 8.65, 13.701], [0.108, 7.076, 14.273], [7.223, 5.499, 13.82], [6.712, 3.797, 15.198], [8.26, 7.36, 17.829], [1.332, 0.476, 18.657], [8.55, 0.15, 17.819]]}, "run_times": ["melt and quench of 2 cells with the learned potential PET-MAD, 64 runs (167 atoms): 3,600 to 5,682 s each on 4 vCPUs (AMD EPYC).", "r²SCAN relaxation, 127 runs (167 atoms): 162 to 1,112 s each on 16 vCPUs (AMD EPYC, Intel Xeon).", "HSE06 single point, 4 runs (167 atoms): 688 to 862 s each on 16 vCPUs (AMD EPYC, Intel Xeon)."]}